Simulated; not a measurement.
{"material": "amorphous SiO₂/largely crystalline HfO₂ with an oxide layer of 75% Y and 25% Mo", "family": "dipole layers between amorphous silica and largely crystalline hafnia", "design": {"dopant": "Y", "codopant": "Mo", "share": 25}, "added_cations_1e14_per_cm2": {"Mo": 1.81, "Y": 5.44}, "method": "Learned potentials made this structure. NEP89 quenched the two films, and PET-MAD relaxed them, and then, with every mass set to 25 u, melted the middle of the stack at 5000 K, held it at 3200 K for 4.5 ps, cooled it to 1400 K in 9 ps and then to 100 K, and relaxed it. r²SCAN at 500 eV (PAW, Γ point, dipole correction) then relaxed it for up to 12 steps, towards 0.12 eV/Å. Atoms tagged 0 stayed where the potentials put them, and those tagged 2 moved as one body. The undoped stacks' and crystalline oxides' values were calculated beforehand in the DFT code, with the same PAW files. A threshold shift is the vacuum step of a blank, which is the same stack with a layer of HfO₂, less this stack's.", "check_against_measurements": "This method missed its check: for six elements, differences between mean shifts were 0.32 V off, where 0.25 was allowed and predicting no change gives 0.44. That supports a large change's direction, and not its size. The other quantities are unchecked. No measured shift was compared for Mo. Measured with Y alone, in other stacks: −0.14 V for 0.1 nm of its oxide, and −0.22 V for 0.7 nm (Zheng et al., IEEE Transactions on Electron Devices, 2022).", "limits": "There is no silicon channel, gate metal or fixed charge, and the layer was put at the interface by hand. The potentials have no explicit long-range electrostatics. PET-MAD's energies favour large dipoles more than r²SCAN's do, so it probably exaggerates differences between layers. The slab's free faces can set its gap. The melt's height is fixed by an assumed volume for each oxide, which the added thickness mostly repeats.", "note": "This is one small glass. Its step scatters from glass to glass by 0.6 to 1.2 V, depending on the layer, so only the mean of many is a prediction. A state's shares are as the DFT code divides it among the atoms, and another division would give other shares.", "zero_of_the_shifts": "The blank only adds HfO₂ to HfO₂, which should shift nothing, yet its vacuum step lies 0.26 ± 0.05 V from that of the stack with no layer, for an unknown cause. So the zero of these shifts is unsure by about that much, and those from the blank were mostly more negative than the measured ones.", "threshold_shift_of_all_cells_V": {"mean": -0.419, "standard_error": 0.08, "cells": 128, "mean_from_the_stack_with_no_layer": -0.154}, "r2SCAN": {"vacuum_step_hafnia_less_silica_eV": -1.358, "slab_gap_eV": 2.604, "highest_filled_state_shares": {"O": 0.94, "Si": 0.01, "Hf": 0.01, "Y": 0.03, "Mo": 0.0}, "lowest_empty_state_shares": {"O": 0.37, "Si": 0.0, "Hf": 0.02, "Y": 0.03, "Mo": 0.58}, "threshold_shift_V": -0.268, "largest_force_left_eV_per_angstrom": 0.092, "dopants": {"Mo": {"effective_coordination_number": 4.28, "oxygen_bond_angstrom": 1.8, "share_of_its_oxygens_on_Si": 0.0, "share_of_its_oxygens_on_Hf": 0.56}, "Y": {"effective_coordination_number": 5.57, "oxygen_bond_angstrom": 2.255, "share_of_its_oxygens_on_Si": 0.42, "share_of_its_oxygens_on_Hf": 0.48}}, "Si_O_Si_bridges": 44, "oxygens_on_one_Si": 9, "O_O_bonds": 0}, "structure_from_the_learned_potentials": {"cell_angstrom": [10.5, 10.5, 30.0], "elements": "O Si O O O O O O O O O O O Si Si Si O O Si Si O O O O Si Si O Si Si O Si O Si O O O O Si O Si Si O O O Si O O O O O Si O O O O O O O Si O Si O Si O O Si Si Si Si O O O O Hf O O O Hf O O O Hf O O Hf O O Hf Hf O O Hf O O O O Hf O O O O Hf Hf O Hf O Hf Hf O Hf O O O Hf O O Hf O O Hf O O O Hf Hf O Hf O O O O Hf Hf O O Hf O O O O O Hf O O Y O O O O O O Mo Y Mo Y O O O O Y O Y Y O O O O", "tags": "10011000111011110011001000001110011011000111110101101001111000011100110012112122211122112221111112212122222121121222112122112111221221122111222111111111111111111111111", "positions_angstrom": [[7.734, 0.101, 11.807], [8.002, 7.991, 6.23], [7.133, 3.147, 7.601], [7.862, 6.509, 9.622], [1.007, 4.424, 15.518], [8.863, 3.274, 5.693], [6.727, 7.056, 5.844], [1.797, 2.548, 8.68], [9.398, 8.608, 12.698], [5.797, 4.891, 12.38], [2.584, 6.046, 11.24], [3.029, 1.208, 6.766], [9.196, 5.132, 14.331], [6.68, 1.107, 11.089], [1.848, 5.999, 12.746], [0.499, 9.12, 12.967], [7.755, 9.486, 5.568], [6.931, 1.698, 5.344], [4.978, 3.591, 11.974], [3.338, 9.545, 12.365], [6.109, 5.636, 7.976], [7.339, 0.576, 7.705], [10.324, 2.64, 10.783], [2.779, 5.827, 8.582], [5.842, 5.8, 6.389], [6.678, 1.872, 8.472], [9.803, 2.257, 8.149], [6.895, 0.259, 6.146], [4.926, 9.341, 9.707], [1.784, 9.392, 11.959], [8.215, 9.048, 11.61], [10.271, 7.116, 8.361], [10.006, 3.238, 6.83], [3.961, 3.175, 13.179], [10.105, 2.656, 14.127], [5.298, 10.439, 6.148], [4.973, 6.202, 10.202], [0.004, 4.198, 14.226], [10.113, 4.796, 7.276], [2.876, 5.554, 6.982], [8.895, 7.682, 9.02], [7.351, 1.994, 9.909], [10.434, 0.313, 12.703], [5.683, 0.113, 10.301], [0.525, 1.332, 11.583], [0.888, 4.726, 12.911], [8.03, 8.326, 7.815], [4.035, 3.917, 10.58], [1.516, 6.285, 6.397], [3.752, 8.594, 13.601], [2.999, 1.884, 13.302], [4.183, 9.732, 8.314], [8.207, 8.089, 15.456], [0.881, 2.665, 6.181], [4.234, 6.1, 6.258], [8.991, 8.792, 10.187], [3.806, 0.527, 12.79], [4.097, 8.846, 11.043], [3.514, 5.391, 10.055], [3.01, 3.944, 6.789], [10.464, 6.344, 6.938], [6.355, 4.455, 5.574], [4.367, 0.51, 7.352], [0.966, 7.343, 13.146], [0.702, 0.594, 10.072], [6.265, 6.617, 9.261], [2.219, 2.569, 7.1], [7.271, 3.165, 5.988], [0.376, 2.035, 9.346], [5.923, 8.193, 9.196], [9.401, 7.14, 5.931], [5.075, 1.674, 8.254], [7.52, 7.843, 20.922], [9.205, 10.084, 24.228], [5.626, 9.657, 16.241], [5.438, 7.168, 19.155], [5.705, 8.62, 22.834], [9.266, 4.292, 20.603], [2.205, 0.843, 22.648], [2.206, 3.368, 22.836], [7.456, 0.877, 24.604], [6.107, 7.512, 16.189], [3.961, 4.435, 16.992], [9.551, 0.438, 19.688], [7.454, 7.502, 23.124], [3.954, 6.128, 24.595], [5.934, 4.352, 18.914], [2.127, 3.579, 16.874], [2.206, 10.085, 24.229], [3.956, 8.936, 24.655], [9.203, 0.838, 22.645], [5.754, 8.788, 20.298], [9.107, 5.576, 18.939], [0.584, 5.197, 20.598], [2.114, 3.12, 18.979], [7.264, 2.658, 20.986], [7.796, 1.538, 19.427], [3.956, 0.878, 24.599], [2.206, 8.618, 22.837], [3.79, 5.289, 20.246], [5.706, 6.094, 22.643], [2.254, 3.996, 20.736], [3.955, 2.253, 23.128], [9.205, 3.363, 22.839], [5.706, 4.837, 24.224], [7.452, 3.688, 24.654], [3.954, 7.504, 23.126], [0.627, 1.672, 19.138], [7.454, 8.936, 24.651], [3.723, 6.115, 18.27], [0.547, 2.635, 21.046], [0.457, 3.685, 24.654], [1.862, 5.427, 17.861], [5.706, 10.086, 24.228], [9.207, 8.615, 22.836], [0.453, 6.126, 24.604], [9.048, 9.242, 20.631], [0.856, 1.931, 17.142], [9.209, 6.087, 22.643], [2.232, 9.016, 20.5], [2.2, 6.092, 22.645], [3.956, 3.687, 24.654], [7.204, 10.239, 20.246], [7.199, 6.088, 18.842], [0.455, 7.498, 23.129], [0.154, 7.607, 16.69], [5.539, 4.279, 20.868], [9.466, 10.248, 16.686], [0.456, 8.934, 24.656], [7.455, 6.129, 24.596], [9.553, 8.458, 18.857], [2.205, 4.836, 24.227], [7.454, 2.25, 23.13], [7.402, 5.184, 20.762], [4.018, 2.881, 21.108], [0.456, 2.25, 23.128], [5.705, 3.37, 22.834], [7.466, 7.978, 17.785], [9.304, 2.921, 19.146], [0.42, 8.206, 20.994], [5.708, 0.844, 22.647], [9.206, 4.835, 24.228], [0.453, 0.875, 24.6], [4.694, 9.959, 18.918], [4.941, 6.886, 12.584], [4.221, 1.704, 16.963], [1.863, 1.994, 12.165], [4.013, 8.424, 21.168], [2.869, 9.743, 16.615], [7.065, 7.972, 11.978], [3.09, 6.091, 13.782], [9.177, 8.565, 16.948], [2.36, 7.787, 15.159], [4.35, 10.446, 17.191], [0.474, 6.693, 18.941], [2.474, 7.688, 19.061], [6.67, 5.665, 16.898], [2.411, 1.828, 14.797], [4.133, 7.242, 16.601], [8.239, 6.803, 13.636], [1.829, 0.158, 19.594], [0.404, 1.008, 15.141], [5.868, 3.479, 16.937], [6.169, 6.884, 14.361], [0.885, 9.386, 14.536], [5.9, 2.231, 11.912], [6.86, 1.791, 17.784]]}, "structure_after_r2SCAN": {"cell_angstrom": [10.5, 10.5, 30.0], "elements": "O Si O O O O O O O O O O O Si Si Si O O Si Si O O O O Si Si O Si Si O Si O Si O O O O Si O Si Si O O O Si O O O O O Si O O O O O O O Si O Si O Si O O Si Si Si Si O O O O Hf O O O Hf O O O Hf O O Hf O O Hf Hf O O Hf O O O O Hf O O O O Hf Hf O Hf O Hf Hf O Hf O O O Hf O O Hf O O Hf O O O Hf Hf O Hf O O O O Hf Hf O O Hf O O O O O Hf O O Y O O O O O O Mo Y Mo Y O O O O Y O Y Y O O O O", "tags": "10011000111011110011001000001110011011000111110101101001111000011100110012112122211122112221111112212122222121121222112122112111221221122111222111111111111111111111111", "positions_angstrom": [[7.76, 0.087, 11.81], [8.002, 7.991, 6.23], [7.133, 3.147, 7.601], [7.872, 6.503, 9.625], [1.032, 4.254, 15.406], [8.863, 3.274, 5.693], [6.727, 7.056, 5.844], [1.797, 2.548, 8.68], [9.403, 8.512, 12.645], [5.819, 4.824, 12.309], [2.61, 5.982, 11.208], [3.029, 1.208, 6.766], [9.233, 5.009, 14.247], [6.703, 1.076, 11.079], [1.852, 5.903, 12.693], [0.518, 8.994, 12.9], [7.755, 9.486, 5.568], [6.931, 1.698, 5.344], [4.984, 3.541, 11.906], [3.342, 9.482, 12.346], [6.109, 5.636, 7.976], [7.339, 0.576, 7.705], [10.316, 2.579, 10.785], [2.779, 5.827, 8.582], [5.842, 5.8, 6.389], [6.678, 1.872, 8.472], [9.803, 2.257, 8.149], [6.895, 0.259, 6.146], [4.941, 9.324, 9.688], [1.803, 9.31, 11.902], [8.219, 9.028, 11.596], [10.271, 7.116, 8.361], [10.006, 3.238, 6.83], [3.932, 3.14, 13.084], [10.087, 2.528, 13.992], [5.298, 10.439, 6.148], [4.982, 6.184, 10.19], [0.025, 4.063, 14.132], [10.113, 4.796, 7.276], [2.876, 5.554, 6.982], [8.895, 7.682, 9.02], [7.353, 1.991, 9.91], [10.429, 0.194, 12.635], [5.726, 0.084, 10.271], [0.509, 1.253, 11.552], [0.907, 4.617, 12.821], [8.03, 8.326, 7.815], [4.062, 3.872, 10.502], [1.516, 6.285, 6.397], [3.76, 8.503, 13.55], [3.0, 1.841, 13.274], [4.183, 9.732, 8.314], [8.352, 7.824, 15.293], [0.881, 2.665, 6.181], [4.234, 6.1, 6.258], [8.995, 8.809, 10.166], [3.789, 0.464, 12.817], [4.122, 8.83, 11.018], [3.538, 5.36, 10.019], [3.01, 3.944, 6.789], [10.464, 6.344, 6.938], [6.355, 4.455, 5.574], [4.367, 0.51, 7.352], [0.954, 7.241, 13.04], [0.714, 0.56, 10.026], [6.276, 6.609, 9.258], [2.219, 2.569, 7.1], [7.271, 3.165, 5.988], [0.378, 2.017, 9.336], [5.918, 8.174, 9.158], [9.401, 7.14, 5.931], [5.075, 1.674, 8.254], [7.735, 7.538, 20.729], [9.416, 9.764, 24.017], [5.806, 9.374, 16.052], [5.646, 6.841, 18.964], [5.916, 8.3, 22.624], [9.492, 4.023, 20.406], [2.416, 0.523, 22.437], [2.417, 3.048, 22.625], [7.667, 0.557, 24.393], [6.249, 7.248, 16.068], [4.12, 4.114, 16.825], [9.76, 0.155, 19.512], [7.665, 7.182, 22.914], [4.165, 5.808, 24.385], [6.206, 3.978, 18.707], [2.242, 3.31, 16.634], [2.417, 9.765, 24.018], [4.167, 8.616, 24.445], [9.414, 0.518, 22.434], [5.97, 8.467, 20.098], [9.31, 5.286, 18.743], [0.81, 4.92, 20.384], [2.304, 2.841, 18.754], [7.419, 2.312, 20.782], [8.0, 1.239, 19.206], [4.167, 0.558, 24.388], [2.417, 8.298, 22.626], [4.014, 4.942, 20.003], [5.917, 5.774, 22.432], [2.472, 3.69, 20.52], [4.166, 1.933, 22.918], [9.416, 3.043, 22.629], [5.916, 4.517, 24.014], [7.663, 3.368, 24.444], [4.165, 7.184, 22.915], [0.824, 1.381, 18.965], [7.665, 8.616, 24.44], [3.883, 5.813, 18.058], [0.769, 2.34, 20.85], [0.668, 3.365, 24.444], [2.03, 5.184, 17.634], [5.917, 9.766, 24.017], [9.418, 8.295, 22.626], [0.664, 5.806, 24.394], [9.249, 8.955, 20.438], [0.92, 1.713, 16.983], [9.42, 5.767, 22.433], [2.443, 8.734, 20.3], [2.411, 5.772, 22.435], [4.167, 3.367, 24.443], [7.415, 9.923, 20.003], [7.397, 5.751, 18.641], [0.666, 7.178, 22.919], [0.335, 7.38, 16.495], [5.767, 3.911, 20.639], [9.521, 10.017, 16.532], [0.667, 8.614, 24.445], [7.666, 5.809, 24.385], [9.74, 8.196, 18.657], [2.416, 4.516, 24.017], [7.665, 1.93, 22.919], [7.604, 4.869, 20.573], [4.215, 2.55, 20.902], [0.667, 1.93, 22.918], [5.916, 3.05, 22.623], [7.654, 7.68, 17.625], [9.495, 2.638, 18.988], [0.63, 7.926, 20.788], [5.919, 0.524, 22.436], [9.416, 4.515, 24.017], [0.664, 0.555, 24.389], [4.896, 9.657, 18.739], [4.936, 6.831, 12.538], [4.47, 1.398, 16.762], [1.843, 1.896, 12.164], [4.222, 8.12, 20.96], [3.022, 9.508, 16.482], [7.047, 7.965, 11.904], [3.083, 5.994, 13.739], [9.327, 8.309, 16.767], [2.404, 7.652, 15.148], [4.547, 10.156, 17.024], [0.66, 6.429, 18.734], [2.663, 7.406, 18.873], [6.797, 5.379, 16.706], [2.435, 1.85, 14.788], [4.279, 6.999, 16.445], [8.271, 6.611, 13.426], [2.046, -0.126, 19.381], [0.366, 0.872, 15.036], [6.053, 3.172, 16.71], [6.249, 6.74, 14.213], [0.938, 9.282, 14.455], [5.898, 2.172, 11.915], [7.103, 1.504, 17.546]]}, "run_times": ["melt and quench of 2 cells with the learned potential PET-MAD, 64 runs (167 atoms): 3,238 to 5,527 s each on 4 vCPUs (AMD EPYC, Intel Xeon).", "r²SCAN relaxation, 128 runs (167 atoms): 131 to 953 s each on 16 vCPUs (AMD EPYC, Intel Xeon).", "HSE06 single point, 4 runs (167 atoms): 482 to 805 s each on 16 vCPUs (AMD EPYC, Intel Xeon)."]}